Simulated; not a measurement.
{"formula": "K2Na2OsO6", "space_group": "C2/m", "property": "relaxed structure and formation energy", "method": {"name": "r²SCAN", "program": "dft", "known_error": "On oxides and halides in our tests, it missed measured formation enthalpies by 0.07 eV per atom and volumes by 1% on average. Its competing phases and elements may have used any of our builds. Put on one zero, their energies agreed within 0.13 meV per atom in nine of ten, but about one magnetic run in fifty ended in another state."}, "notes": ["A learned potential took the relaxation's first steps, and DFT finished it. No distortion of lower symmetry was looked for, except any that an order of spins or orbitals brings, so the crystal may be unstable against one.", "The values with spin–orbit coupling rest on a further run, with no atom moved. All the others leave it out.", "The hull is built from a list of measured and predicted phases of these elements, in the same method. Most of those were relaxed by a learned potential and then loosely by DFT, which in a few left the potential's cell as it was.", "In our tests the cohesive energies of 22 transition metals missed by 0.4 eV per atom on average, and a compound carries its elements' errors in proportion.", "A label such as O1 counts that element's sites, in the structure's order.", "The formation energy is relative to bcc K, bcc Na, hcp Os and O₂ molecules.", "Our list of phases has no other structure of this formula, so none was compared.", "The gap in r²SCAN is typically 20 to 30% too narrow, by our tests."], "values": {"formation_energy_eV_per_atom": -1.542, "energy_above_hull_meV_per_atom": 24, "cohesive_energy_eV_per_atom": 4.18, "band_gap_eV": 1.61, "gap_is_direct": true, "least_direct_gap_eV": 1.61, "density_g_per_cm3": 4.1, "volume_Å3_per_atom": 15.12, "magnetic_order": "none", "formation_energy_with_spin_orbit_eV_per_atom": -1.541, "band_gap_with_spin_orbit_eV": 1.54, "least_direct_gap_with_spin_orbit_eV": 1.54, "dimensions_of_bonding": 3, "is_polar": false, "nearest_neighbours_Å": {"Os–O": 1.85, "Na–O": 2.33, "K–O": 2.63}, "neighbours": {"K": "6 O (2 at 2.63, 2 at 2.67 and 2 at 2.78 Å)", "Na": "6 O (2 at 2.33, 2 at 2.34 and 2 at 2.44 Å)", "Os": "6 O (4 at 1.85 and 2 at 1.86 Å) [OsO₆ octahedron]", "O1": "1 Os at 1.86 Å, 2 Na at 2.33 Å and 2 K at 2.63 Å", "O2": "1 Os at 1.85 Å, 2 Na at 2.34 and 2.44 Å and 2 K at 2.67 and 2.78 Å"}, "shortest_distances_of_other_pairs_Å": {"Na–Na": 3.03, "K–K": 3.2, "Na–Os": 3.25, "K–Na": 3.49, "K–Os": 3.61}, "lowest_mixture_of_other_formulas": [{"formula": "K3NaOsO6", "space_group": "R-3c", "share_of_atoms": 0.417, "formation_energy_eV_per_atom": -1.583, "structure_is_by_analogy": true}, {"formula": "K4Na2Os2O11", "space_group": "P4mm", "share_of_atoms": 0.288, "formation_energy_eV_per_atom": -1.542, "structure_is_from": "our own calculations"}, {"formula": "Na5OsO6", "space_group": "C2/m", "share_of_atoms": 0.273, "formation_energy_eV_per_atom": -1.619, "structure_is_from": "the Materials Project"}, {"formula": "KO2", "space_group": "P2_1/c", "share_of_atoms": 0.023, "formation_energy_eV_per_atom": -0.941, "structure_is_from": "the Materials Project"}], "energy_above_that_mixture_meV_per_atom": 24}, "structure": {"cell": {"a": 5.875, "b": 9.528, "c": 6.311, "beta": 109.73}, "sites": [["K", "4g", 0, 0.1836, 0], ["Na", "4h", 0, 0.3409, 0.5], ["Os", "2c", 0, 0, 0.5], ["O", "4i", 0.1953, 0, 0.3215], ["O", "8j", 0.1936, 0.138, 0.6801]], "relaxed_in": "r²SCAN", "before_relaxation": {"source": "a calculated one from the Alexandria database", "space_group": "C2/m", "cell": {"a": 6.002, "b": 9.703, "c": 6.402, "beta": 110.14}, "sites": [["K", "4g", 0, 0.1814, 0], ["Na", "4h", 0, 0.3414, 0.5], ["Os", "2c", 0, 0, 0.5], ["O", "4i", 0.1945, 0, 0.323], ["O", "8j", 0.193, 0.1377, 0.6819]]}}, "notes_on_the_results": {"notes": ["Through its 6 O, Na shares edges with 3 Na and 3 Os. Through its 6 O, Os shares edges with 6 Na. That count leaves out K.", "No moments survive from a start with parallel spins.", "The band gap is direct, at the zone-boundary point k = (0, 1, 0). Here k is in the reciprocal axes of the conventional cell."]}, "run_times": {"relaxation_and_ground_state": ["The learned potential PET-MAD, first guess at the structure, which DFT may not use (11 atoms): 8 s on 4 vCPUs (AMD EPYC).", "r²SCAN single point, 3 runs (11 atoms): from 9 s (32 k-points) to 26 s (240 k-points) on 4 vCPUs (Intel Xeon), summing to 57 s.", "r²SCAN relaxation (11 atoms, 63 k-points, 6 steps): 17 s on 4 vCPUs (Intel Xeon).", "r²SCAN single point with band energies (11 atoms, 63 k-points, bands at 118 k-points): 10 s on 16 vCPUs (Intel Xeon).", "r²SCAN single point with band energies (11 atoms, 63 k-points, bands at 11 k-points): 13 s on 4 vCPUs (Intel Xeon).", "r²SCAN+SOC single point with band energies (11 atoms, 32 k-points, bands at 9 k-points): 9 s on 16 vCPUs (Intel Xeon).", "Together these used 11 vCPU-minutes."]}}